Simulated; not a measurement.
{"formula": "MgSn(BO3)2", "space_group": "R-3", "property": "point defect", "of": {"defect": "Al on Sn's site"}, "method": {"name": "HSE06 supercell at one k-point, with the atoms held where r²SCAN left them after a search in PBEsol, and corrected for its size", "program": "VASP 6.6.1, with our DFT code for the band gap and the permittivities, and pydefect 0.10.1 for the correction", "known_error": "Only two deep acceptors' levels were checked, which were 0.06 and 0.13 eV deeper than measured; it binds localised holes less deeply than our study in r²SCAN, by up to 2 eV in the widest gaps."}, "notes": ["Charges from +3 to −1 were calculated, in a supercell of 110 atoms whose images lie 10.3 Å apart. There, at one mean-value k-point, away from Γ, VASP relaxed 17 defect structures with PBEsol, and then, with r²SCAN, the best at each charge that the defect held. A relaxation stops, often at its first step in the second functional, once it is predicted to gain under 4 meV more in the first or 8 meV in the second, and that gain is counted. One that runs out of steps may have up to 50 meV left. The size correction (after Kumagai and Oba) uses a static permittivity of 7.4 to 8.4 by axis.", "Only the nearest neighbours are listed, so longer bonds may be left out.", "The remaining notes are on the crystal's structure and ground state.", "The gap in r²SCAN is typically 20 to 30% too narrow, by our tests."], "caution": "Some of these results are doubtful; see the notes after them.", "values": {"host_band_gap_eV": 5.84, "stable_charges": [0, -1], "further_charges_may_be_stable": true, "transition_levels": [{"charges": "0/-1", "above_valence_band_eV": 1.0, "below_conduction_band_eV": 4.84}]}, "structure": {"cell": {"a": 4.715, "c": 14.937}, "sites": [["Mg", "3a", 0, 0, 0], ["Sn", "3b", 0, 0, 0.5], ["B", "6c", 0, 0, 0.248], ["O", "18f", 0.0024, 0.2932, 0.2485]], "relaxed_in": "r²SCAN", "starting_structure": "a calculated one from the Materials Project"}, "ground_state": {"method": "r²SCAN", "program": "our DFT code", "energy_above_hull_meV_per_atom": 0, "magnetic_order": "none"}, "notes_on_the_results": {"notes": ["VASP then ran HSE06 on two of the defect's structures and on the perfect cell, with the atoms held. Those are the states that were stable in r²SCAN or might become so, and the hybrid hasn't tested any other charge. The valence-band top is the perfect cell's highest level, moved by r²SCAN's step from its k-point to the true top, and the gap of 5.8 eV is HSE06's by our DFT code. These values leave out spin–orbit coupling, which hardly changes the ground state's gap.", "As the Fermi level rises through the gap, the defect's charge goes from 0 to −1. (0/−1) lies 1.00 eV above the valence-band top and 4.84 eV below the conduction-band bottom. No positive state was found to be stable in the gap (but no starting structure put a second hole into the first one's distortion).", "Counting from the valence-band top, the study from r²SCAN's energies, in the same gap, has (0/−1) at 1.78 eV. That study's energy at a charge of 0 isn't plain r²SCAN's, whose self-interaction tends to spread a carrier. The trapped hole's energy is taken from its orbital, as calculated in the same structure without that carrier.", "At a charge of −1, it has 6 O at 1.96 Å, where Sn had 6 O at 2.07 Å. At a charge of 0, with one unpaired electron and 74% of the atoms' spin on one O, it has 6 O at 1.85 to 2.22 Å, where Sn had 6 O at 2.07 Å.", "With self-interaction taken out, the study in r²SCAN traps a hole 1.78 eV from the valence-band top, at a charge of 0. Methods can differ by half an eV or more on such a carrier, even on one structure.", "At a charge of +1, r²SCAN's own state would be stable. It is left out, since this method can't put a further hole's energy on the same footing as the trapped first one's, so the defect may well turn positive.", "HSE06 often makes so wide a gap too narrow, by a few tenths of an eV or, in the widest, by over 2 eV, so levels may lie further from one edge or both than is given, and one just inside the true gap may be missed."]}, "run_times": {"this_property": ["Our DFT code, r²SCAN single point (10 atoms, 100 k-points): 6 s on 4 vCPUs (AMD EPYC).", "Our DFT code, HSE06 single point with band energies (10 atoms, 4×4×4 k-mesh, bands at 1 k-point): 15 s on 16 vCPUs (AMD EPYC).", "Our DFT code, r²SCAN single point with band energies (10 atoms, 200 k-points, bands at 4 k-points): 8 s on 4 vCPUs (AMD EPYC).", "Our DFT code, r²SCAN DFPT Γ-point phonons, permittivity and Born charges with their ground state (10 atoms, 100 k-points, further k-points of its own for the field's response): 16 s on 16 vCPUs (AMD EPYC).", "pydefect, finite-size charge corrections, 25 runs: 2 to 11 s each on 4 vCPUs, summing to 79 s.", "Its runs, timed or not, include those on the perfect crystal, and the semilocal search for the defect's structures."]}}